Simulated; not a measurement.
{"material": "amorphous SiO₂/largely crystalline HfO₂ with an oxide layer of 75% Tl and 25% Sc", "family": "dipole layers between amorphous silica and largely crystalline hafnia", "design": {"dopant": "Sc", "codopant": "Tl", "share": 75}, "added_cations_1e14_per_cm2": {"Sc": 1.81, "Tl": 5.44}, "method": "Learned potentials made this structure. NEP89 quenched the two films, and PET-MAD relaxed them, and then, with every mass set to 25 u, melted the middle of the stack at 5000 K, held it at 3200 K for 4.5 ps, cooled it to 1400 K in 9 ps and then to 100 K, and relaxed it. r²SCAN at 500 eV (PAW, Γ point, dipole correction) then relaxed it for up to 12 steps, towards 0.12 eV/Å. Atoms tagged 0 stayed where the potentials put them, and those tagged 2 moved as one body. The undoped stacks' and crystalline oxides' values were calculated beforehand in the DFT code, with the same PAW files. A threshold shift is the vacuum step of a blank, which is the same stack with a layer of HfO₂, less this stack's.", "check_against_measurements": "This method missed its check: for six elements, differences between mean shifts were 0.32 V off, where 0.25 was allowed and predicting no change gives 0.44. That supports a large change's direction, and not its size. The other quantities are unchecked. Measured with Sc alone, in other stacks: −0.05 V for a whole film of its oxide, with fixed charge taken out (Adachi et al., ECS Transactions 11(4), 157, 2007). No measured shift was compared for Tl.", "limits": "There is no silicon channel, gate metal or fixed charge, and the layer was put at the interface by hand. The potentials have no explicit long-range electrostatics. PET-MAD's energies favour large dipoles more than r²SCAN's do, so it probably exaggerates differences between layers. The slab's free faces can set its gap. The melt's height is fixed by an assumed volume for each oxide, which the added thickness mostly repeats.", "note": "This is one small glass. Its step scatters from glass to glass by 0.6 to 1.2 V, depending on the layer, so only the mean of many is a prediction. A state's shares are as the DFT code divides it among the atoms, and another division would give other shares.", "zero_of_the_shifts": "The blank only adds HfO₂ to HfO₂, which should shift nothing, yet its vacuum step lies 0.26 ± 0.05 V from that of the stack with no layer, for an unknown cause. So the zero of these shifts is unsure by about that much, and those from the blank were mostly more negative than the measured ones.", "threshold_shift_of_all_cells_V": {"mean": -1.043, "standard_error": 0.072, "cells": 125, "mean_from_the_stack_with_no_layer": -0.776}, "r2SCAN": {"vacuum_step_hafnia_less_silica_eV": -0.117, "slab_gap_eV": 3.278, "highest_filled_state_shares": {"O": 0.71, "Si": 0.01, "Hf": 0.02, "Tl": 0.25, "Sc": 0.01}, "lowest_empty_state_shares": {"O": 0.34, "Si": 0.03, "Hf": 0.02, "Tl": 0.6, "Sc": 0.02}, "threshold_shift_V": -1.708, "largest_force_left_eV_per_angstrom": 0.094, "dopants": {"Sc": {"effective_coordination_number": 4.4, "oxygen_bond_angstrom": 2.059, "share_of_its_oxygens_on_Si": 0.25, "share_of_its_oxygens_on_Hf": 0.75}, "Tl": {"effective_coordination_number": 2.81, "oxygen_bond_angstrom": 2.615, "share_of_its_oxygens_on_Si": 0.58, "share_of_its_oxygens_on_Hf": 0.42}}, "Si_O_Si_bridges": 44, "oxygens_on_one_Si": 8, "O_O_bonds": 0}, "structure_from_the_learned_potentials": {"cell_angstrom": [10.5, 10.5, 29.0], "elements": "O Si O O O O O O Si Si O O O Si O O O Si O O Si O O O Si Si O Si Si Si Si O O O O O O Si Si O Si O Si O O O O O Si Si O O O Si O O O Si O O Si O Si O O Si Si O O O O O Hf O O O Hf O O O O O O O O O Hf O Hf O O O O O O O Hf O O O O O Hf O Hf O O O Hf O Hf Hf Hf O O O Hf O Hf Hf O O O Hf Hf O Hf O Hf O O Hf O O O Hf O Hf Hf Hf O Hf O O O Tl O Tl Tl O O Tl Sc O O Tl Tl Sc", "tags": "11000011000111110101000110110001100010001001010111000100100101010110100021211122221122221212212211122111121222221212111121122122212211111212211111111111111111", "positions_angstrom": [[9.988, 5.718, 14.482], [0.716, 1.322, 9.283], [7.84, 9.416, 5.686], [8.157, 5.403, 7.475], [1.144, 0.239, 5.932], [3.814, 4.537, 5.673], [5.738, 6.835, 13.914], [6.993, 0.861, 9.691], [5.002, 1.686, 6.208], [2.759, 5.348, 6.636], [5.724, 2.92, 5.462], [3.607, 2.798, 10.962], [4.41, 0.478, 9.73], [3.317, 1.137, 10.786], [8.609, 2.47, 11.206], [6.087, 2.871, 11.108], [7.448, 3.324, 8.984], [9.42, 5.641, 13.002], [1.737, 1.59, 8.055], [1.81, 10.221, 14.246], [8.158, 5.497, 5.848], [0.932, 2.723, 5.734], [3.029, 6.828, 6.054], [9.327, 4.785, 9.916], [9.915, 8.584, 11.843], [9.995, 9.21, 8.738], [9.763, 8.602, 10.196], [9.789, 3.565, 10.925], [6.322, 9.556, 6.252], [4.019, 7.942, 6.67], [8.679, 4.283, 8.525], [4.967, 5.178, 10.04], [9.949, 6.95, 12.151], [1.177, 5.092, 6.534], [6.14, 9.698, 7.87], [0.122, 8.522, 5.69], [0.965, 9.14, 12.018], [4.744, 5.787, 8.532], [5.435, 4.437, 5.917], [9.903, 0.354, 8.788], [6.271, 5.36, 13.523], [5.652, 0.36, 5.592], [0.051, 3.935, 6.312], [5.067, 4.697, 12.537], [9.838, 3.474, 7.707], [7.778, 5.426, 12.832], [8.956, 8.503, 7.726], [1.818, 0.71, 10.304], [2.325, 9.616, 12.857], [7.318, 2.339, 10.253], [4.578, 7.365, 8.106], [5.369, 8.294, 5.838], [9.338, 4.465, 5.358], [6.41, 4.99, 16.322], [8.583, 6.984, 5.447], [2.973, 9.179, 6.579], [0.351, 2.687, 10.091], [1.333, 9.26, 6.536], [5.412, 1.902, 7.753], [10.179, 4.325, 12.282], [9.041, 8.372, 6.104], [3.325, 0.305, 12.181], [1.845, 1.586, 6.435], [8.798, 9.297, 12.693], [5.596, 4.886, 7.479], [4.86, 3.899, 11.133], [5.706, 0.575, 8.74], [3.397, 1.702, 6.025], [3.238, 8.278, 12.855], [3.217, 5.222, 8.218], [0.969, 8.95, 8.093], [6.674, 5.241, 5.218], [6.488, 7.71, 23.356], [9.247, 0.776, 18.049], [10.445, 5.971, 23.729], [1.38, 5.95, 19.994], [7.884, 9.578, 18.178], [9.329, 2.428, 20.1], [2.387, 9.468, 23.776], [5.192, 9.459, 23.725], [2.705, 4.212, 21.952], [10.486, 4.223, 21.766], [7.207, 9.289, 16.262], [6.564, 3.921, 17.615], [2.387, 5.962, 23.77], [7.961, 0.713, 21.965], [6.487, 0.711, 23.352], [7.633, 9.464, 23.782], [0.187, 4.202, 19.614], [10.492, 0.714, 21.769], [3.806, 9.302, 16.391], [10.437, 2.475, 23.72], [2.711, 0.712, 21.961], [1.637, 7.624, 18.066], [5.242, 7.704, 21.767], [7.964, 7.717, 21.971], [2.895, 9.331, 18.418], [2.641, 2.3, 16.26], [5.182, 6.035, 16.474], [5.234, 4.209, 21.759], [2.381, 2.467, 23.771], [1.276, 2.354, 19.495], [5.387, 0.765, 19.635], [9.34, 9.48, 20.032], [2.827, 2.596, 18.185], [10.494, 7.728, 21.776], [4.174, 7.632, 18.251], [7.958, 4.218, 21.959], [3.825, 5.962, 22.242], [7.628, 2.464, 23.771], [9.076, 5.967, 22.255], [1.237, 4.216, 23.349], [2.766, 5.961, 18.559], [5.24, 0.706, 21.764], [1.398, 9.446, 19.894], [5.19, 5.955, 23.721], [5.525, 7.698, 19.729], [6.581, 9.519, 19.778], [0.222, 7.75, 19.643], [8.161, 6.114, 18.373], [5.186, 2.462, 23.718], [6.779, 7.718, 18.116], [4.114, 9.43, 20.114], [1.243, 7.717, 23.359], [1.238, 0.716, 23.354], [4.106, 5.945, 20.149], [3.827, 9.463, 22.248], [7.633, 5.96, 23.78], [9.071, 2.468, 22.246], [1.48, 4.412, 17.98], [10.443, 9.475, 23.74], [3.822, 2.463, 22.241], [4.092, 2.51, 20.101], [9.183, 4.198, 18.217], [6.624, 2.565, 19.923], [8.019, 2.44, 18.507], [9.338, 7.771, 18.102], [6.483, 4.212, 23.347], [0.195, 0.579, 19.497], [9.08, 9.468, 22.26], [2.712, 7.715, 21.964], [5.398, 4.194, 19.636], [6.747, 0.861, 18.076], [9.393, 6.002, 20.083], [6.336, 4.339, 14.817], [3.235, 6.438, 14.542], [7.802, 5.829, 16.423], [5.824, 8.632, 12.246], [0.072, 3.641, 15.709], [3.976, 4.262, 18.206], [3.884, 0.761, 18.273], [2.067, 6.843, 11.028], [5.531, 8.064, 16.441], [1.438, 0.127, 17.64], [6.64, 5.841, 19.731], [10.099, 7.928, 15.505], [8.318, 0.321, 14.526], [2.548, 0.37, 15.935]]}, "structure_after_r2SCAN": {"cell_angstrom": [10.5, 10.5, 29.0], "elements": "O Si O O O O O O Si Si O O O Si O O O Si O O Si O O O Si Si O Si Si Si Si O O O O O O Si Si O Si O Si O O O O O Si Si O O O Si O O O Si O O Si O Si O O Si Si O O O O O Hf O O O Hf O O O O O O O O O Hf O Hf O O O O O O O Hf O O O O O Hf O Hf O O O Hf O Hf Hf Hf O O O Hf O Hf Hf O O O Hf Hf O Hf O Hf O O Hf O O O Hf O Hf Hf Hf O Hf O O O Tl O Tl Tl O O Tl Sc O O Tl Tl Sc", "tags": "11000011000111110101000110110001100010001001010111000100100101010110100021211122221122221212212211122111121222221212111121122122212211111212211111111111111111", "positions_angstrom": [[10.09, 5.675, 14.433], [0.727, 1.303, 9.285], [7.84, 9.416, 5.686], [8.157, 5.403, 7.475], [1.144, 0.239, 5.932], [3.814, 4.537, 5.673], [5.878, 6.79, 13.862], [7.019, 0.848, 9.663], [5.002, 1.686, 6.208], [2.759, 5.348, 6.636], [5.724, 2.92, 5.462], [3.612, 2.79, 10.958], [4.414, 0.476, 9.711], [3.33, 1.125, 10.781], [8.626, 2.46, 11.187], [6.079, 2.815, 11.072], [7.448, 3.324, 8.984], [9.517, 5.597, 12.963], [1.737, 1.59, 8.055], [1.913, 10.152, 14.235], [8.158, 5.497, 5.848], [0.932, 2.723, 5.734], [3.029, 6.828, 6.054], [9.335, 4.775, 9.911], [10.002, 8.536, 11.836], [9.995, 9.21, 8.738], [9.791, 8.61, 10.197], [9.813, 3.55, 10.906], [6.322, 9.556, 6.252], [4.019, 7.942, 6.67], [8.679, 4.283, 8.525], [4.988, 5.161, 10.028], [10.032, 6.896, 12.09], [1.177, 5.092, 6.534], [6.14, 9.698, 7.87], [0.122, 8.522, 5.69], [1.068, 9.051, 11.999], [4.744, 5.787, 8.532], [5.435, 4.437, 5.917], [9.903, 0.354, 8.788], [6.393, 5.314, 13.47], [5.652, 0.36, 5.592], [0.051, 3.935, 6.312], [5.153, 4.667, 12.514], [9.838, 3.474, 7.707], [7.881, 5.373, 12.75], [8.956, 8.503, 7.726], [1.83, 0.691, 10.299], [2.419, 9.56, 12.843], [7.335, 2.322, 10.24], [4.578, 7.365, 8.106], [5.369, 8.294, 5.838], [9.338, 4.465, 5.358], [6.602, 4.915, 16.256], [8.583, 6.984, 5.447], [2.973, 9.179, 6.579], [0.367, 2.675, 10.065], [1.333, 9.26, 6.536], [5.412, 1.902, 7.753], [10.271, 4.28, 12.248], [9.041, 8.372, 6.104], [3.37, 0.278, 12.157], [1.845, 1.586, 6.435], [8.908, 9.241, 12.72], [5.596, 4.886, 7.479], [4.882, 3.874, 11.121], [5.712, 0.575, 8.738], [3.397, 1.702, 6.025], [3.364, 8.247, 12.825], [3.217, 5.222, 8.218], [0.969, 8.95, 8.093], [6.674, 5.241, 5.218], [6.703, 7.636, 23.287], [9.444, 0.71, 17.973], [10.659, 5.898, 23.66], [1.587, 5.872, 19.937], [8.09, 9.514, 18.149], [9.534, 2.357, 20.024], [2.601, 9.394, 23.707], [5.406, 9.385, 23.656], [2.92, 4.138, 21.883], [10.7, 4.15, 21.697], [7.407, 9.209, 16.208], [6.759, 3.831, 17.525], [2.602, 5.888, 23.701], [8.176, 0.64, 21.896], [6.702, 0.637, 23.283], [7.848, 9.39, 23.713], [0.382, 4.125, 19.548], [10.706, 0.641, 21.7], [4.005, 9.228, 16.315], [10.652, 2.401, 23.651], [2.925, 0.639, 21.892], [1.845, 7.55, 18.013], [5.456, 7.631, 21.698], [8.178, 7.644, 21.902], [3.09, 9.254, 18.361], [2.845, 2.233, 16.202], [5.382, 5.969, 16.409], [5.449, 4.136, 21.691], [2.596, 2.393, 23.702], [1.476, 2.281, 19.422], [5.584, 0.695, 19.563], [9.539, 9.407, 19.948], [3.032, 2.537, 18.126], [10.708, 7.655, 21.707], [4.384, 7.566, 18.178], [8.172, 4.145, 21.89], [4.04, 5.888, 22.174], [7.843, 2.39, 23.702], [9.29, 5.894, 22.186], [1.452, 4.142, 23.28], [2.965, 5.887, 18.506], [5.455, 0.632, 21.696], [1.602, 9.377, 19.835], [5.405, 5.881, 23.652], [5.723, 7.622, 19.666], [6.777, 9.452, 19.719], [0.432, 7.674, 19.579], [8.365, 6.044, 18.314], [5.401, 2.389, 23.649], [6.996, 7.653, 18.073], [4.316, 9.355, 20.038], [1.458, 7.644, 23.29], [1.452, 0.642, 23.285], [4.314, 5.879, 20.078], [4.041, 9.389, 22.179], [7.848, 5.887, 23.711], [9.285, 2.394, 22.177], [1.676, 4.341, 17.917], [10.658, 9.402, 23.671], [4.036, 2.39, 22.172], [4.29, 2.442, 20.018], [9.38, 4.128, 18.147], [6.826, 2.494, 19.852], [8.215, 2.368, 18.438], [9.553, 7.686, 18.037], [6.698, 4.138, 23.279], [0.401, 0.509, 19.42], [9.294, 9.394, 22.191], [2.926, 7.641, 21.895], [5.6, 4.119, 19.576], [6.94, 0.784, 18.014], [9.597, 5.927, 20.011], [6.492, 4.28, 14.743], [3.401, 6.363, 14.576], [7.989, 5.758, 16.357], [5.932, 8.567, 12.206], [0.255, 3.59, 15.678], [4.185, 4.2, 18.133], [4.083, 0.685, 18.194], [2.186, 6.737, 11.171], [5.726, 8.002, 16.408], [1.627, 0.057, 17.587], [6.841, 5.755, 19.651], [10.13, 7.896, 15.458], [8.414, 0.275, 14.548], [2.745, 0.308, 15.895]]}, "run_times": ["melt and quench of 2 cells with the learned potential PET-MAD, 64 runs (158 atoms): 2,250 to 5,019 s each on 4 vCPUs (AMD EPYC, Intel Xeon).", "r²SCAN relaxation, 125 runs (158 atoms): 89 to 966 s each on 16 vCPUs (AMD EPYC, Intel Xeon).", "HSE06 single point, 4 runs (158 atoms): 521 to 695 s each on 16 vCPUs (AMD EPYC, Intel Xeon)."]}